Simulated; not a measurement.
{"formula": "Pt", "space_group": "P6_3/mmc", "property": "band gap", "method": {"name": "HSE06, without phonons or spin–orbit coupling", "program": "dft", "known_error": "In our tests HSE06 closed several narrow gaps, of up to 0.3 eV, and an optical one of 0.75 eV. A zero can also be false where the real crystal has a lower symmetry."}, "caution": "The crystal's structure or ground state is in some doubt; see the notes after the results.", "structure": {"cell": {"a": 2.734, "c": 4.76}, "sites": [["Pt", "2c", "1/3", "2/3", 0.25]], "relaxed_in": "r²SCAN", "starting_structure": "a calculated one from the Alexandria database"}, "values": {"band_gap_eV": 0.0, "band_gap_with_spin_orbit_eV": null}, "measured": ["Measured on Pt (phase not stated): band gap 0 eV (a metal, no gap).", "Measured on Pt (Fm-3m): band gap 0 eV (a metal, no gap)."], "ground_state": {"method": "r²SCAN", "program": "dft", "energy_above_hull_meV_per_atom": 62, "band_gap_eV": 0.0, "band_gap_with_spin_orbit_eV": 0.0, "magnetic_order": "none"}, "notes_on_the_results": {"notes": ["HSE06 with spin–orbit coupling wasn't run, since so plain a metal would have no gap with it either.", "The remaining notes are on the crystal's structure and ground state.", "Another structure of this formula, a measured one (COD 4334349) in space group Fm-3m, lies 61 meV per atom below the crystal."]}, "run_times": {"this_property": ["HSE06 single point with band energies (2 atoms, 600 k-points, bands at 5 k-points): 11 s on 16 vCPUs (AMD EPYC)."]}}